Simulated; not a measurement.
{"step": "O2* → 2 O*", "covered_by": "tmm*, 3 in the cell, or 2.2 a nm²", "abbreviations": {"tmm": "trimethylenemethane, C4H6"}, "face": "Ru(10-15)", "about": "Part of a network of reactions for the thermal atomic layer deposition of Ru on itself. The slab was cut from the crystal at rev-vdW-DF2's lattice (a = 2.711, c = 4.276 Å), and is 7.2 Å thick, with its lowest 50% of atoms held. It has narrow (0001) terraces, between steps of both close-packed sorts. In rev-vdW-DF2's tests of this slab with Cl, CO and an adatom, a finer k-mesh than the energies' moved an energy of adsorption by up to 0.01 eV (0.6%), a wider cell (where the site was the same) by 0.01 eV (0.6%), and more held layers by 0.13 eV (7.0%), where the percentages are of those energies' mean size.", "method": "Plane-wave PAW DFT in our DFT code. rev-vdW-DF2 made the structures and vibrations, from starts that learned potentials proposed, and r²SCAN+rVV10, optB88-vdW and RPBE are single points on those structures. optB88-vdW is close kin to rev-vdW-DF2, so their agreement shows little. RPBE has no dispersion, so it binds large fragments too weakly, to the slab and to each other. A star marks what is adsorbed. Energies are electronic, with no zero-point energy unless they say so. PET-MAD ran with D3 dispersion. The slab is Ru80, with its lowest 40 atoms held, in a cell of 1.35 nm² by 22.5 Å, with a dipole correction. Its k-mesh is 2×2 shifted for structures and 3×3 for energies, which are extrapolated from a Gaussian smearing of 0.2 eV. Each energy had a search for lower electronic states. rev-vdW-DF2's also tested for a magnet, and the other methods have spin only where it found one. In a bond or a structure the slab's atoms are marked (s) and the layer's (l), and z is from the slab's highest atom under the layer alone. Atoms count as bonded within 1.22 times the sum of their covalent radii plus 0.1 Å, and hollows of different stacking aren't told apart. Wavenumbers are with the slab held still, so by the reduced mass the stretch of a bond to one of its atoms is too low, by up to about half where that atom is much the lighter. The layer is held still too, so the stretch of a heavy atom's bond to one of its light atoms can be several times too low. The layer's copies are spectators, and whatever the equation names is added to them. Every structure has that same count, which stay whole on the slab but are arranged anew, and its energy is taken against the layer alone, as its own search arranged it, which needn't be the lowest way. What is added can squeeze the spectators into the rest of a small cell, which can cost more than on a wide face at this coverage. Only a metal atom that is added, bare or in a complex, may bond to spectators, and not if one of its ligands is their like. Any other bond to one counts as another species, and so as another step. Whether such a layer would form, or last at a process's temperature, isn't tested here. Each reactant and product is at its lowest found, in a cell of its own with the whole layer. But O2* was sought by landing the free molecule, so a lower form may lie behind a barrier. A path may pass through such a form, and the values still count from the given one.", "the_layer_alone_in_rev-vdW-DF2": {"copies_by_their_bonds": {"C to 1 Ru (×4)": 2, "C to 1 Ru (×3)": 1}}, "search": "The learned potential PET-MAD began 18 scans and 40 guesses with the bonds half made, tried tops in 64 further arrangements of the spectators, and refined the lowest. Another search began from a low pose of O2* that DFT had relaxed. DFT tried only the lowest few paths, and a lower one may exist. Moves between sites, of the spectators too, are taken to be faster than the step.", "known_errors": ["Against 15 barriers of small molecules on Ru, Rh, Ir and NiAl, derived from measurements (three are those of functionals that match molecular beams, one of them RPBE), the mean absolute error was 0.41 eV (46% of the mean size) in rev-vdW-DF2, 0.50 (55%) in r²SCAN+rVV10, 0.35 (39%) in optB88-vdW and 0.16 (18%) in RPBE. On average rev-vdW-DF2 put the 7 from the gas 0.56 eV (77%) too low, the 5 splittings on the surface 0.29 eV (31%) too low and the 3 recombinations 0.28 eV (22%) too high. In rev-vdW-DF2, 29 differences between them of over 0.2 eV (0.87 on average) were 58% off, and 86% had the right sign. So rev-vdW-DF2 missed our pass mark (0.2 eV and 25%, with differences under 50% off and 85% right in sign). RPBE met it. Trends between faces are barely tested. No measured case had a halogen, a precursor or a large ligand, or was on Mo or a silicide.", "That check is of clean faces. Among spectators only two values were checked, water's binding among O on Ru and CO's barrier to burning among O on Rh (with 0.44 of a layer, against the measured 0.5), and the mean absolute error was 0.18 eV (20% of the mean size) in rev-vdW-DF2, 0.33 (37%) in r²SCAN+rVV10, 0.18 (21%) in optB88-vdW and 0.27 (30%) in RPBE. These are too few for a pass.", "A lower arrangement may exist. A fragment that is no step's reactant has seldom had such a start.", "Of 161 random states and tops on covered faces, a search twice as long from another seed found one lower by over 0.1 eV for 29 (18%), by 1.12 eV at most, and only a higher one for 25. It found one for 1 of the 2 that had none.", "In 14 random cases with no spin in the narrower cells, VASP's r²SCAN+rVV10 gave the saddles' heights over their two ends within 0.008 eV of this program's on average (1.0% of their mean size), and 0.04 eV at worst."], "outcome": "In DFT a rough band between a minimum of the reactants and one of the products showed no saddle above both, so the top is the highest minimum on it.", "top_above_the_reactants_eV": {"covered": {"rev-vdW-DF2": 0.0, "r²SCAN+rVV10": 0.0, "optB88-vdW": 0.0, "RPBE": 0.0, "range": "0.00 eV, of values near zero (0.00 eV without RPBE)"}}, "top_above_the_free_molecule_eV": {"covered": {"rev-vdW-DF2": -3.0, "r²SCAN+rVV10": -2.95, "optB88-vdW": -3.07, "RPBE": -2.35, "range": "0.72 eV, 25% of their mean size (0.12 eV without RPBE)", "signs": "agree"}, "clean": {"rev-vdW-DF2": -2.82, "r²SCAN+rVV10": -2.77, "optB88-vdW": -2.86, "RPBE": -2.23}}, "top_above_the_products_eV": {"covered": {"rev-vdW-DF2": 3.58, "r²SCAN+rVV10": 3.86, "optB88-vdW": 3.54, "RPBE": 3.42, "range": "0.44 eV, 12% of their mean size (0.32 eV without RPBE)"}, "clean": {"rev-vdW-DF2": 3.58, "r²SCAN+rVV10": 3.85, "optB88-vdW": 3.56, "RPBE": 3.42}}, "reaction_energy_eV": {"covered": {"rev-vdW-DF2": -3.58, "r²SCAN+rVV10": -3.86, "optB88-vdW": -3.54, "RPBE": -3.42, "range": "0.44 eV, 12% of their mean size (0.32 eV without RPBE)", "signs": "agree"}}, "rise_of_the_top_from_the_clean_face_eV": {"rev-vdW-DF2": -0.18, "r²SCAN+rVV10": -0.17, "optB88-vdW": -0.2, "RPBE": -0.12, "range": "0.08 eV, 48% of their mean size (0.03 eV without RPBE)", "signs": "agree"}, "rates": {"about": "By transition-state theory, at kT/h over the highest in free energy of the top and the two sides, with no tunnelling, diffusion or count of equivalent paths. Where two fragments meet, a constant is per site, and is to be multiplied by both coverages. The adsorbate's atoms vibrate harmonically on a rigid slab, with imaginary modes and those under 50 cm⁻¹ raised to that, which understates the entropy of what is loosely bound. They leave out the layer's own vibrations and the entropy of its arrangements.", "°C": [200, 300, 400], "forward": {"rev-vdW-DF2_zero_point_change_to_the_top_eV": 0.0, "rev-vdW-DF2_prefactor_over_the_top_at_300_°C_per_s": "1.1e+13", "log10_rate_constant_per_s": {"rev-vdW-DF2": [13.0, 13.0, 13.1], "r²SCAN+rVV10": [13.0, 13.1, 13.1], "optB88-vdW": [13.0, 13.0, 13.1], "RPBE": [13.0, 13.0, 13.1], "range": [0.0, 0.1, 0.0], "range_without_RPBE": [0.0, 0.1, 0.0]}}, "backward": {"rev-vdW-DF2_zero_point_change_to_the_top_eV": -0.02, "rev-vdW-DF2_prefactor_over_the_top_at_300_°C_per_s": "3.4e+13", "log10_rate_constant_per_s": {"rev-vdW-DF2": [-24.4, -17.7, -13.0], "r²SCAN+rVV10": [-27.4, -20.2, -15.1], "optB88-vdW": [-24.1, -17.4, -12.7], "RPBE": [-22.8, -16.3, -11.8], "range": [4.6, 3.9, 3.3], "range_without_RPBE": [3.3, 2.8, 2.4]}}, "from_the_gas": {"about": "Of an ideal gas that is trapped at every collision, and then either leaves or takes this step, on 15 sites a nm². It assumes a free way to where the path begins, which may be a ready hole in the layer, so the real chance may be orders of magnitude lower.", "collisions_per_site_and_s_at_10_Pa": [14000.0, 13000.0, 12000.0], "log10_chance_per_collision_if_the_way_in_is_free": {"rev-vdW-DF2": [0.0, 0.0, 0.0], "r²SCAN+rVV10": [0.0, 0.0, 0.0], "optB88-vdW": [0.0, 0.0, 0.0], "RPBE": [0.0, 0.0, 0.0], "range": [0.0, 0.0, 0.0], "range_without_RPBE": [0.0, 0.0, 0.0]}}}, "in_rev-vdW-DF2": {"apart": {"O2*": "O to 1 Ru (×2)", "O*": "O to 2 Ru"}, "along_the_path": {"before": {"eV_against_the_top_on_the_structures_mesh": 0.0, "parting_O1–O2_Å": 1.47, "bonded": "O to 1 Ru (×2)"}, "top": {"eV_against_the_top_on_the_structures_mesh": 0.0, "parting_O1–O2_Å": 1.47, "bonded": "O to 1 Ru (×2)"}, "after": {"eV_against_the_top_on_the_structures_mesh": -1.52, "parting_O1–O2_Å": 2.85, "bonded": "O to 1 Ru (×2)"}}, "at_the_top": {"bonds_to_the_slab_Å": {"O1–Ru(s)": [1.9], "O2–Ru(s)": [1.9]}, "own_bonds_Å": {"O1–O2": 1.47}, "bader_charge_e": -0.86, "bader_charges_e": {"O1": -0.43, "O2": -0.43}, "work_function_eV": {"the_layer_alone": 4.24, "with_it": 4.54}, "wavenumbers_cm-1": "92 237 247 261 516 550", "to_the_nearest_spectators_Å": ["O1–H(l) 3.38", "O1–C(l) 3.59", "O2–H(l) 3.80"], "structure_Å": "O1 0.00 0.00 1.80; O2 -0.15 1.46 1.80; Ru(s) 0.45 -0.56 0.04; Ru(s) 0.16 2.12 0.05; H(l) -2.19 -2.55 1.51; C(l) 1.43 -3.28 2.00; H(l) -3.93 1.62 1.97"}}, "doubts": ["The barrier to getting through the layer from the gas has no estimate here, and may be what limits this step.", "Some of these results are doubtful; see the notes after them."], "notes_on_the_results": {"doubts": ["In rev-vdW-DF2 2 of 5 starts of O2* didn't stay as they were. The lowest of those became 2 O*, 1.52 eV below the given state, which may be short-lived.", "On PET-MAD 20 of 56 starts of O2* broke up, so it may split where it reaches the slab, as most of those starts put it in a ready hole in the layer. Its state is only the lowest that stayed whole.", "The top is taken against the reactant's rearranged layer too.", "Another path has a saddle in rev-vdW-DF2, at +0.55 eV from this top."]}, "run_times": ["a search for a fragment's layers with the learned potential PET-MAD (160 atoms): 4,257 s on 16 vCPUs (AMD EPYC).", "anneals by molecular dynamics, and relaxations with a learned potential, and not DFT (110 atoms): 30 s on one shared H100.", "relaxations with a learned potential, and not DFT (110 atoms): 2 s on one shared H100.", "rev-vdW-DF2 relaxation of a slab in our DFT code, 5 runs (110 atoms): 142 to 416 s each on 16 vCPUs (AMD EPYC, Intel Xeon).", "rev-vdW-DF2 single point on a slab in our DFT code, with a search for lower electronic states, 6 runs (110 to 112 atoms): 73 to 1,363 s each on 16 vCPUs (AMD EPYC, Intel Xeon).", "a search for a fragment's poses with the learned potential PET-MAD (82 atoms): 227 s on 16 vCPUs (AMD EPYC).", "a search for a step's saddles with the learned potential PET-MAD, 3 runs (82 to 112 atoms): 1,114 to 3,980 s each on 16 vCPUs (AMD EPYC, Intel Xeon).", "a search for a fragment's poses among spectators with the learned potential PET-MAD (112 atoms): 641 s on 16 vCPUs (Intel Xeon).", "rev-vdW-DF2 search for a saddle and its ends in our DFT code, with the learned potential PET-MAD choosing the steps, 2 runs (112 atoms): 488 to 6,975 s each on 16 vCPUs (AMD EPYC, Intel Xeon).", "r²SCAN+rVV10 single point on a slab in our DFT code, with a search for lower electronic states, 3 runs (110 to 112 atoms): 240 to 478 s each on 16 vCPUs (AMD EPYC, Intel Xeon).", "optB88-vdW single point on a slab in our DFT code, with a search for lower electronic states, 3 runs (110 to 112 atoms): 58 to 73 s each on 16 vCPUs (AMD EPYC).", "RPBE single point on a slab in our DFT code, with a search for lower electronic states, 3 runs (110 to 112 atoms): 63 to 163 s each on 16 vCPUs (AMD EPYC, Intel Xeon).", "rev-vdW-DF2 force constants of an adsorbate by finite differences in our DFT code (112 atoms): 737 s on 16 vCPUs (Intel Xeon)."]}